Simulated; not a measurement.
{"formula": "KAuTe", "space_group": "P6_3/mmc", "property": "plasma frequency and Fermi velocity", "method": {"name": "r²SCAN+rVV10", "program": "The DFT code and BoltzTraP2 26.3.1", "known_error": "In our tests on 28 metals, its plasma frequencies missed the measured ones by 13% in the median and were mostly too high, most of all in the magnets Fe and FeSn, at 1.7 and 2.6 times the measured."}, "caution": "Some of these results are doubtful; see the notes after them.", "values": {"plasma_frequency_eV": null, "rms_fermi_velocity_1e5_m_per_s": null, "resistivity_times_mean_free_path_1e-16_ohm_m2": null}, "structure": {"cell": {"a": 4.696, "c": 9.538}, "sites": [["K", "2a", 0, 0, 0], ["Au", "2c", "1/3", "2/3", 0.25], ["Te", "2d", "1/3", "2/3", 0.75]], "relaxed_in": "r²SCAN+rVV10", "starting_structure": "a measured one from the Crystallography Open Database"}, "ground_state": {"method": "r²SCAN+rVV10", "program": "dft", "energy_above_hull_meV_per_atom": 0, "magnetic_order": "none"}, "notes_on_the_results": {"notes": ["The sums over the Fermi surface are at 300 K, without spin–orbit coupling. The plasma frequency is Drude's, unscreened. All electrons are taken to have one mean free path λ, which isn't calculated. Correlations that make electrons heavier are left out. The figures below failed a check, so they are only a guide, and aren't given as values.", "The plasma frequency is 0.88 eV in the ab plane and 0.11 along c, with a root mean square of 0.72. The root-mean-square velocity is 4.98 × 10⁵ m/s. On their own k-mesh, these sums have 0.024 states per eV and atom at the Fermi level.", "The resistivity times λ is 396 × 10⁻¹⁶ Ω m² in the ab plane and 9500 along c, with a harmonic mean of 582. A product of over 999 isn't given as a value, since it is only rough, and the k-mesh's noise can make it far too low.", "With under 0.02 states per eV and atom at the Fermi level the sums are unsure, since the k-meshes may miss or misjudge such small pockets of carriers.", "These figures aren't quite converged: between the two densest k-meshes that were used, the lowest, the middle and the highest plasma frequency differ by 0.00, 0.05 and 0.05 eV, and their root mean square by 6%.", "A plasma frequency under 0.2 eV may be mostly the k-mesh's noise.", "These figures fail our check of the slopes at some points, where the interpolated ones are about 8% too shallow.", "The remaining notes are on the crystal's structure and ground state.", "The ground state's bands, in r²SCAN+rVV10, touch or overlap only slightly, and that functional can close a real gap."]}, "run_times": {"this_property": ["r²SCAN+rVV10 single point with band energies, 2 runs (6 atoms, 324 k-points): 13 s (bands at 42 k-points) and 16 s (bands at 96 k-points) on 4 vCPUs (AMD EPYC).", "r²SCAN+rVV10 single point with band energies, 17 runs (6 atoms, 324 k-points): from 8 s (bands at 320 k-points) to 34 s (bands at 1,960 k-points) on 16 vCPUs (AMD EPYC), summing to 5.8 min.", "BoltzTraP2, band interpolation and Boltzmann transport, 5 runs (6 atoms, 6 bands): from 4 s (264 irreducible k-points) to 21 s (1,470 irreducible k-points) on 4 vCPUs (AMD EPYC), summing to 41 s.", "BoltzTraP2, band interpolation and Boltzmann transport, 2 runs (6 atoms, 6 bands): 1.8 min (3,920 irreducible k-points) and 14 min (10,940 irreducible k-points) on 32 vCPUs (AMD EPYC).", "Together these used 10 vCPU-hours."]}}